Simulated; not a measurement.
{"formula": "Zr6FeAl2", "space_group": "P-62m", "property": "a calculation that gave no result", "of": {"calculation": "a metal's optical spectrum", "settings": {"wavelength": 633, "thickness": 10, "windows": true}}, "method": {"name": "a metal's optical spectrum, for the crystal as relaxed in r²SCAN", "program": "dft"}, "notes": ["The remaining notes are on the crystal's structure and ground state.", "r²SCAN puts the magnetic metals Cr, Fe and Co too low in energy beside many of their compounds, so one that has been made can seem unstable, most of all where that element is among its competing phases.", "A non-collinear magnetic order, of which none was calculated, may be lower.", "r²SCAN can give a metal moments that are too large, or that the real one lacks, and can choose the wrong order."], "structure": {"cell": {"a": 7.952, "c": 3.332}, "sites": [["Zr", "3f", 0.3975, 0, 0], ["Zr", "3g", 0.7493, 0, 0.5], ["Fe", "1a", 0, 0, 0], ["Al", "2d", "1/3", "2/3", 0.5]], "relaxed_in": "r²SCAN", "starting_structure": "a measured one from the Crystallography Open Database"}, "ground_state": {"method": "r²SCAN", "program": "dft", "energy_above_hull_meV_per_atom": 40, "magnetic_order": "antiferromagnetic"}, "notes_on_the_results": {"notes": ["It was stopped before it finished."]}, "run_times": {"this_calculation": ["r²SCAN single point with independent-particle optics, unfinished (18 atoms, 360 k-points, 175 empty bands, spin-polarised): 5.0 h on 16 vCPUs (AMD EPYC)."]}}